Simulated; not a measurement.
{"material": "amorphous Ge₀.₉Sc₀.₁O₁.₄₂N₀.₃₅ on 4H-SiC", "family": "amorphous insulators on GaN and silicon carbide", "design": {"channel": "4H-SiC", "host": "Ge", "guest": "Sc", "share": 0.1, "nitrogen": 0.2}, "what": "one periodic stack of amorphous Ge₀.₉Sc₀.₁O₁.₄₂N₀.₃₅ and 4H-SiC(0001), with two interfaces", "formula": "Sc4C120Ge36H24N16O66Si120", "method": "Quenched from the melt with the learned potential PET-MAD, and partly relaxed in r²SCAN with the channel's inner planes held. The barriers use this stack's line-up, HSE06 edges for the channel, and dielectric-dependent PBE0 edges for the vibrating glass. The channel is two mirrored halves, whose backs are capped with hydrogen and face each other across a gap.", "check_against_measurements": {"summary": "Barriers for holes were compared with 18 photoemission values from three groups, mostly of simple oxides on GaN. A change of insulator within one group's values was 0.63 eV off, against 1.03 eV for predicting no change, but among the metal oxides alone it was hardly better than predicting no change. Barriers for electrons failed the same check (1.6 eV off, no better than no change), and oxynitrides, the interface's own dipole and the other properties are unchecked.", "properties": {"barrier for holes": {"bar": "missed, with an error in a change of 0.63 eV, where 0.5 was allowed and predicting no change gives 1.03", "least_change_taken_as_resolved": "0.65 eV"}}, "failed": {"barrier for electrons": "an error in a change of 1.63 eV, against a bar of 0.50 and 1.60 for predicting no change"}}, "known_limit": "Against 12 measured cases on GaN and SiC, ten of this method's conduction edges were within about 0.8 eV, as often high as low. MgO's was about 3 eV too low, and that of an oxide of Al and Ti 1.5 eV too high. So a change in the barrier for electrons between insulators was no better than predicting none.", "caveats": ["By our own rule, a cell is partly crystallised if its cations' strongest Bragg peak is over half a perfect crystal's. Glassy ones have 0.15 to 0.4 of it, and some lie between.", "The hybrid's gaps of these glasses can miss those of real films by about 2 eV either way. Silica's is 9.9 eV against a measured 8.9 (Afanas'ev and Stesmans, 2000), and MgO's barriers on GaN are 2.3 eV for holes and 0.1 for electrons, against a measured 1.2 and 2.8 (Supardan and colleagues, 2019)."], "quench_ps": 13.8, "partly_crystallised": false, "strongest_bragg_peak_of_the_cations": 0.334, "barriers_ev": {"electrons": -0.085, "holes": 2.09}, "r2scan_gap_at_one_k_point_ev": 2.082, "largest_force_left_ev_angstrom": 0.229, "structure_from_learned_potential": {"lattice_angstrom": [[9.228, 5.328, 0.0], [-9.228, 5.328, 0.0], [0.0, 0.0, 46.905]], "sites_fractional": [["Si", 0.0006, 0.5083, 0.5826], ["Si", 0.1677, 0.84, 0.5817], ["Si", 0.9983, 0.0053, 0.5831], ["Si", 0.166, 0.3369, 0.583], ["Si", 0.3311, 0.6707, 0.582], ["Si", 0.3315, 0.1716, 0.5838], ["Si", 0.4958, 0.5066, 0.5855], ["Si", 0.6681, 0.8418, 0.5848], ["Si", 0.4975, 0.0098, 0.5847], ["Si", 0.6722, 0.3437, 0.5862], ["Si", 0.8344, 0.6715, 0.584], ["Si", 0.8327, 0.1707, 0.5835], ["C", 0.1667, 0.673, 0.5694], ["C", 0.3327, 0.0066, 0.5703], ["C", 0.1655, 0.1702, 0.5705], ["C", 0.3317, 0.5036, 0.5703], ["C", 0.4999, 0.8405, 0.572], ["C", 0.5013, 0.3396, 0.5732], ["C", 0.6659, 0.6716, 0.5724], ["C", 0.8337, 0.005, 0.5703], ["C", 0.6667, 0.1741, 0.5714], ["C", 0.8328, 0.5057, 0.5706], ["C", 0.9993, 0.8388, 0.5709], ["C", 0.9999, 0.3389, 0.5712], ["Si", 0.1666, 0.6676, 0.5296], ["Si", 0.3337, 0.0013, 0.5301], ["Si", 0.1664, 0.167, 0.5301], ["Si", 0.3333, 0.5004, 0.5302], ["Si", 0.5005, 0.835, 0.5309], ["Si", 0.5007, 0.3345, 0.5313], ["Si", 0.6662, 0.6672, 0.5311], ["Si", 0.8332, 0.0006, 0.5302], ["Si", 0.6665, 0.1682, 0.5308], ["Si", 0.8325, 0.5003, 0.5304], ["Si", 0.9995, 0.8341, 0.5302], ["Si", 0.9999, 0.3342, 0.5305], ["C", 0.1667, 0.5, 0.5173], ["C", 0.3333, 0.8333, 0.5173], ["C", 0.1667, 1.0, 0.5173], ["C", 0.3333, 0.3333, 0.5173], ["C", 0.5, 0.6667, 0.5173], ["C", 0.5, 0.1667, 0.5173], ["C", 0.6667, 0.5, 0.5173], ["C", 0.8333, 0.8333, 0.5173], ["C", 0.6667, 1.0, 0.5173], ["C", 0.8333, 0.3333, 0.5173], ["C", 0.0, 0.6667, 0.5173], ["C", 0.0, 0.1667, 0.5173], ["Si", 0.1667, 0.5, 0.4769], ["Si", 0.3333, 0.8333, 0.4769], ["Si", 0.1667, 1.0, 0.4769], ["Si", 0.3333, 0.3333, 0.4769], ["Si", 0.5, 0.6667, 0.4769], ["Si", 0.5, 0.1667, 0.4769], ["Si", 0.6667, 0.5, 0.4769], ["Si", 0.8333, 0.8333, 0.4769], ["Si", 0.6667, 1.0, 0.4769], ["Si", 0.8333, 0.3333, 0.4769], ["Si", 0.0, 0.6667, 0.4769], ["Si", 0.0, 0.1667, 0.4769], ["C", 0.1667, 0.6667, 0.4634], ["C", 0.3333, 0.0, 0.4634], ["C", 0.1667, 0.1667, 0.4634], ["C", 0.3333, 0.5, 0.4634], ["C", 0.5, 0.8333, 0.4634], ["C", 0.5, 0.3333, 0.4634], ["C", 0.6667, 0.6667, 0.4634], ["C", 0.8333, 0.0, 0.4634], ["C", 0.6667, 0.1667, 0.4634], ["C", 0.8333, 0.5, 0.4634], ["C", 0.0, 0.8333, 0.4634], ["C", 0.0, 0.3333, 0.4634], ["Si", 0.1667, 0.6667, 0.4232], ["Si", 0.3333, 0.0, 0.4232], ["Si", 0.1667, 0.1667, 0.4232], ["Si", 0.3333, 0.5, 0.4232], ["Si", 0.5, 0.8333, 0.4232], ["Si", 0.5, 0.3333, 0.4232], ["Si", 0.6667, 0.6667, 0.4232], ["Si", 0.8333, 0.0, 0.4232], ["Si", 0.6667, 0.1667, 0.4232], ["Si", 0.8333, 0.5, 0.4232], ["Si", 0.0, 0.8333, 0.4232], ["Si", 0.0, 0.3333, 0.4232], ["C", 1.0, 0.5, 0.4099], ["C", 0.1667, 0.8333, 0.4099], ["C", 0.0, 0.0, 0.4099], ["C", 0.1667, 0.3333, 0.4099], ["C", 0.3333, 0.6667, 0.4099], ["C", 0.3333, 0.1667, 0.4099], ["C", 0.5, 0.5, 0.4099], ["C", 0.6667, 0.8333, 0.4099], ["C", 0.5, 1.0, 0.4099], ["C", 0.6667, 0.3333, 0.4099], ["C", 0.8333, 0.6667, 0.4099], ["C", 0.8333, 0.1667, 0.4099], ["Si", 1.0, 0.5, 0.3695], ["Si", 0.1667, 0.8333, 0.3695], ["Si", 0.0, 0.0, 0.3695], ["Si", 0.1667, 0.3333, 0.3695], ["Si", 0.3333, 0.6667, 0.3695], ["Si", 0.3333, 0.1667, 0.3695], ["Si", 0.5, 0.5, 0.3695], ["Si", 0.6667, 0.8333, 0.3695], ["Si", 0.5, 1.0, 0.3695], ["Si", 0.6667, 0.3333, 0.3695], ["Si", 0.8333, 0.6667, 0.3695], ["Si", 0.8333, 0.1667, 0.3695], ["C", 0.1667, 0.6667, 0.3561], ["C", 0.3333, 0.0, 0.3561], ["C", 0.1667, 0.1667, 0.3561], ["C", 0.3333, 0.5, 0.3561], ["C", 0.5, 0.8333, 0.3561], ["C", 0.5, 0.3333, 0.3561], ["C", 0.6667, 0.6667, 0.3561], ["C", 0.8333, 0.0, 0.3561], ["C", 0.6667, 0.1667, 0.3561], ["C", 0.8333, 0.5, 0.3561], ["C", 0.0, 0.8333, 0.3561], ["C", 0.0, 0.3333, 0.3561], ["H", 0.1667, 0.6667, 0.3333], ["H", 0.3333, 0.0, 0.3333], ["H", 0.1667, 0.1667, 0.3333], ["H", 0.3333, 0.5, 0.3333], ["H", 0.5, 0.8333, 0.3333], ["H", 0.5, 0.3333, 0.3333], ["H", 0.6667, 0.6667, 0.3333], ["H", 0.8333, 0.0, 0.3333], ["H", 0.6667, 0.1667, 0.3333], ["H", 0.8333, 0.5, 0.3333], ["H", 0.0, 0.8333, 0.3333], ["H", 0.0, 0.3333, 0.3333], ["Si", 0.0011, 0.5008, 0.0004], ["Si", 0.1703, 0.8295, 0.9982], ["Si", 0.0037, 0.0008, 0.9998], ["Si", 0.1664, 0.3317, 0.0004], ["Si", 0.334, 0.6659, 0.0001], ["Si", 0.333, 0.1649, 0.9996], ["Si", 0.5003, 0.4988, 0.0012], ["Si", 0.666, 0.832, 0.0004], ["Si", 0.5035, 0.0004, 0.9991], ["Si", 0.6689, 0.3342, 0.0016], ["Si", 0.8301, 0.6681, 0.9998], ["Si", 0.8326, 0.1652, 0.9988], ["C", 0.1687, 0.6664, 0.0135], ["C", 0.3338, 0.9981, 0.0122], ["C", 0.1679, 0.1666, 0.0136], ["C", 0.3335, 0.4996, 0.0136], ["C", 0.5003, 0.8327, 0.0133], ["C", 0.5002, 0.3316, 0.0139], ["C", 0.666, 0.6666, 0.0138], ["C", 0.8343, 0.9989, 0.0128], ["C", 0.6681, 0.1672, 0.0134], ["C", 0.834, 0.5029, 0.0134], ["C", 0.0021, 0.8314, 0.0118], ["C", 0.9995, 0.3319, 0.0127], ["Si", 0.1673, 0.6671, 0.0536], ["Si", 0.3332, 0.9994, 0.053], ["Si", 0.1669, 0.1667, 0.0537], ["Si", 0.3332, 0.5001, 0.0538], ["Si", 0.4999, 0.8333, 0.0536], ["Si", 0.4996, 0.3326, 0.0539], ["Si", 0.6667, 0.6668, 0.054], ["Si", 0.8336, 0.0001, 0.0534], ["Si", 0.6668, 0.1665, 0.0536], ["Si", 0.8335, 0.5008, 0.0538], ["Si", 0.0007, 0.8329, 0.0531], ["Si", 0.9997, 0.3327, 0.0534], ["C", 0.1667, 0.5, 0.067], ["C", 0.3333, 0.8333, 0.067], ["C", 0.1667, 1.0, 0.067], ["C", 0.3333, 0.3333, 0.067], ["C", 0.5, 0.6667, 0.067], ["C", 0.5, 0.1667, 0.067], ["C", 0.6667, 0.5, 0.067], ["C", 0.8333, 0.8333, 0.067], ["C", 0.6667, 1.0, 0.067], ["C", 0.8333, 0.3333, 0.067], ["C", 0.0, 0.6667, 0.067], ["C", 0.0, 0.1667, 0.067], ["Si", 0.1667, 0.5, 0.1074], ["Si", 0.3333, 0.8333, 0.1074], ["Si", 0.1667, 1.0, 0.1074], ["Si", 0.3333, 0.3333, 0.1074], ["Si", 0.5, 0.6667, 0.1074], ["Si", 0.5, 0.1667, 0.1074], ["Si", 0.6667, 0.5, 0.1074], ["Si", 0.8333, 0.8333, 0.1074], ["Si", 0.6667, 1.0, 0.1074], ["Si", 0.8333, 0.3333, 0.1074], ["Si", 0.0, 0.6667, 0.1074], ["Si", 0.0, 0.1667, 0.1074], ["C", 0.1667, 0.6667, 0.1208], ["C", 0.3333, 0.0, 0.1208], ["C", 0.1667, 0.1667, 0.1208], ["C", 0.3333, 0.5, 0.1208], ["C", 0.5, 0.8333, 0.1208], ["C", 0.5, 0.3333, 0.1208], ["C", 0.6667, 0.6667, 0.1208], ["C", 0.8333, 0.0, 0.1208], ["C", 0.6667, 0.1667, 0.1208], ["C", 0.8333, 0.5, 0.1208], ["C", 0.0, 0.8333, 0.1208], ["C", 0.0, 0.3333, 0.1208], ["Si", 0.1667, 0.6667, 0.1611], ["Si", 0.3333, 0.0, 0.1611], ["Si", 0.1667, 0.1667, 0.1611], ["Si", 0.3333, 0.5, 0.1611], ["Si", 0.5, 0.8333, 0.1611], ["Si", 0.5, 0.3333, 0.1611], ["Si", 0.6667, 0.6667, 0.1611], ["Si", 0.8333, 0.0, 0.1611], ["Si", 0.6667, 0.1667, 0.1611], ["Si", 0.8333, 0.5, 0.1611], ["Si", 0.0, 0.8333, 0.1611], ["Si", 0.0, 0.3333, 0.1611], ["C", 1.0, 0.5, 0.1743], ["C", 0.1667, 0.8333, 0.1743], ["C", 0.0, 0.0, 0.1743], ["C", 0.1667, 0.3333, 0.1743], ["C", 0.3333, 0.6667, 0.1743], ["C", 0.3333, 0.1667, 0.1743], ["C", 0.5, 0.5, 0.1743], ["C", 0.6667, 0.8333, 0.1743], ["C", 0.5, 1.0, 0.1743], ["C", 0.6667, 0.3333, 0.1743], ["C", 0.8333, 0.6667, 0.1743], ["C", 0.8333, 0.1667, 0.1743], ["Si", 1.0, 0.5, 0.2147], ["Si", 0.1667, 0.8333, 0.2147], ["Si", 0.0, 0.0, 0.2147], ["Si", 0.1667, 0.3333, 0.2147], ["Si", 0.3333, 0.6667, 0.2147], ["Si", 0.3333, 0.1667, 0.2147], ["Si", 0.5, 0.5, 0.2147], ["Si", 0.6667, 0.8333, 0.2147], ["Si", 0.5, 1.0, 0.2147], ["Si", 0.6667, 0.3333, 0.2147], ["Si", 0.8333, 0.6667, 0.2147], ["Si", 0.8333, 0.1667, 0.2147], ["C", 0.1667, 0.6667, 0.2282], ["C", 0.3333, 0.0, 0.2282], ["C", 0.1667, 0.1667, 0.2282], ["C", 0.3333, 0.5, 0.2282], ["C", 0.5, 0.8333, 0.2282], ["C", 0.5, 0.3333, 0.2282], ["C", 0.6667, 0.6667, 0.2282], ["C", 0.8333, 0.0, 0.2282], ["C", 0.6667, 0.1667, 0.2282], ["C", 0.8333, 0.5, 0.2282], ["C", 0.0, 0.8333, 0.2282], ["C", 0.0, 0.3333, 0.2282], ["H", 0.1667, 0.6667, 0.251], ["H", 0.3333, 0.0, 0.251], ["H", 0.1667, 0.1667, 0.251], ["H", 0.3333, 0.5, 0.251], ["H", 0.5, 0.8333, 0.251], ["H", 0.5, 0.3333, 0.251], ["H", 0.6667, 0.6667, 0.251], ["H", 0.8333, 0.0, 0.251], ["H", 0.6667, 0.1667, 0.251], ["H", 0.8333, 0.5, 0.251], ["H", 0.0, 0.8333, 0.251], ["H", 0.0, 0.3333, 0.251], ["N", 0.4937, 0.0401, 0.6212], ["Ge", 0.6713, 0.1764, 0.6358], ["O", 0.8138, 0.0436, 0.8716], ["O", 0.8011, 0.9245, 0.9196], ["O", 0.0234, 0.6813, 0.66], ["O", 0.4995, 0.8899, 0.7087], ["O", 0.2961, 0.168, 0.8256], ["O", 0.0088, 0.5358, 0.6175], ["O", 0.1691, 0.5264, 0.6573], ["O", 0.1697, 0.8076, 0.8789], ["O", 0.309, 0.8314, 0.6604], ["N", 0.6405, 0.6723, 0.906], ["O", 0.3357, 0.1078, 0.8841], ["Ge", 0.1598, 0.1197, 0.9396], ["O", 0.6809, 0.3171, 0.8592], ["Ge", 0.1611, 0.1699, 0.8042], ["O", 0.031, 0.8826, 0.7237], ["O", 0.8183, 0.0619, 0.7164], ["Ge", 0.6067, 0.5396, 0.7312], ["O", 0.291, 0.3401, 0.6644], ["O", 0.1778, 0.3362, 0.9648], ["Ge", 0.3334, 0.4924, 0.9498], ["O", 0.0521, 0.8009, 0.8211], ["O", 0.177, 0.0205, 0.6605], ["Ge", 0.1678, 0.6804, 0.6366], ["Ge", 0.3932, 0.9761, 0.8857], ["Ge", 0.3732, 0.7489, 0.6869], ["O", 0.4304, 0.9296, 0.8532], ["O", 0.8526, 0.6755, 0.6194], ["N", 0.5657, 0.3717, 0.9141], ["O", 0.4954, 0.3745, 0.7145], ["Ge", 0.7389, 0.7522, 0.9391], ["Ge", 0.0124, 0.6433, 0.8017], ["O", 0.8731, 0.4265, 0.6747], ["Ge", 0.6593, 0.0546, 0.7035], ["O", 0.1377, 0.5828, 0.8013], ["O", 0.8497, 0.4883, 0.8131], ["Ge", 0.7467, 0.8495, 0.8825], ["O", 0.1728, 0.0938, 0.7719], ["Ge", 0.8151, 0.0104, 0.6407], ["N", 0.3363, 0.1722, 0.9625], ["Ge", 0.9225, 0.8584, 0.8272], ["O", 0.82, 0.1551, 0.9643], ["Ge", 0.252, 0.7352, 0.9401], ["O", 0.1321, 0.5934, 0.9157], ["O", 0.3288, 0.0739, 0.7244], ["Sc", 0.9786, 0.8383, 0.6498], ["Ge", 0.655, 0.2837, 0.8964], ["N", 0.5894, 0.2719, 0.7784], ["Ge", 0.8298, 0.5199, 0.6459], ["N", 0.9796, 0.0506, 0.8196], ["Ge", 0.1641, 0.6316, 0.8785], ["O", 0.5177, 0.9955, 0.9648], ["O", 0.018, 0.006, 0.9652], ["Ge", 0.3013, 0.2201, 0.8613], ["O", 0.696, 0.0707, 0.6658], ["O", 0.3088, 0.6555, 0.6172], ["O", 0.1366, 0.2156, 0.8691], ["O", 0.2056, 0.6472, 0.7064], ["Ge", 0.503, 0.4893, 0.8974], ["O", 0.9981, 0.5102, 0.9663], ["O", 0.6365, 0.6907, 0.7115], ["O", 0.995, 0.0101, 0.62], ["Ge", 0.9102, 0.7457, 0.7468], ["Ge", 0.3361, 0.5011, 0.6436], ["O", 0.0142, 0.3524, 0.7097], ["Ge", 0.1748, 0.185, 0.6437], ["O", 0.7298, 0.5863, 0.6679], ["O", 0.6644, 0.8277, 0.9648], ["N", 0.8228, 0.1617, 0.6202], ["O", 0.9196, 0.6945, 0.9161], ["O", 0.2015, 0.3541, 0.8054], ["Ge", 0.9897, 0.1805, 0.7014], ["N", 0.9009, 0.8355, 0.8658], ["O", 0.9694, 0.5667, 0.8667], ["Ge", 0.4806, 0.2068, 0.7065], ["O", 0.4405, 0.4038, 0.8642], ["Ge", 0.8011, 0.3553, 0.7386], ["O", 0.3096, 0.1594, 0.6196], ["O", 0.5565, 0.5557, 0.7658], ["N", 0.9656, 0.3196, 0.8401], ["O", 0.7873, 0.5637, 0.7326], ["Ge", 0.6444, 0.6905, 0.6739], ["Ge", 0.5018, 0.3298, 0.9506], ["Sc", 0.8671, 0.5095, 0.9381], ["O", 0.5716, 0.0968, 0.9033], ["O", 0.176, 0.3301, 0.6185], ["N", 0.2618, 0.5894, 0.8533], ["O", 0.667, 0.3485, 0.9659], ["Ge", 0.9656, 0.1507, 0.8517], ["O", 0.6819, 0.858, 0.6196], ["Ge", 0.3442, 0.0242, 0.6448], ["O", 0.1345, 0.1824, 0.7178], ["Sc", 0.6726, 0.0233, 0.9384], ["O", 0.8058, 0.8676, 0.6657], ["N", 0.4578, 0.6562, 0.6676], ["Sc", 0.4613, 0.7809, 0.8353], ["Ge", 0.1651, 0.0571, 0.7356], ["O", 0.5479, 0.788, 0.7958], ["O", 0.7635, 0.7158, 0.8124], ["O", 0.8092, 0.8208, 0.7602], ["Ge", 0.0559, 0.5019, 0.6874], ["O", 0.1756, 0.8425, 0.6178], ["N", 0.3295, 0.6519, 0.9626], ["Ge", 0.9781, 0.7406, 0.8819], ["O", 0.6035, 0.7791, 0.8586], ["O", 0.3757, 0.8505, 0.9139], ["Ge", 0.6583, 0.7257, 0.7844], ["O", 0.8227, 0.35, 0.9119], ["O", 0.4777, 0.5142, 0.6203], ["Ge", 0.8544, 0.4027, 0.845], ["O", 0.8105, 0.6663, 0.9638], ["N", 0.4946, 0.4919, 0.964], ["O", 0.4737, 0.1519, 0.6704], ["N", 0.6454, 0.2062, 0.7183], ["N", 0.5499, 0.1824, 0.7937], ["O", 0.9962, 0.1421, 0.6642], ["N", 0.6996, 0.3561, 0.6243], ["Ge", 0.1461, 0.4581, 0.8259], ["O", 0.1812, 0.819, 0.9626], ["O", 0.0159, 0.6964, 0.7665], ["O", 0.3358, 0.4552, 0.9137]]}, "structure_after_r2scan": {"lattice_angstrom": [[9.228, 5.328, 0.0], [-9.228, 5.328, 0.0], [0.0, 0.0, 46.905]], "sites_fractional": [["Si", 0.9983, 0.502, 0.5827], ["Si", 0.1663, 0.8327, 0.5833], ["Si", 0.9976, 0.0009, 0.583], ["Si", 0.1646, 0.3332, 0.5835], ["Si", 0.3286, 0.6646, 0.5835], ["Si", 0.3302, 0.1704, 0.5839], ["Si", 0.4945, 0.5028, 0.5851], ["Si", 0.6677, 0.8375, 0.585], ["Si", 0.4991, 0.0087, 0.5873], ["Si", 0.6683, 0.3394, 0.584], ["Si", 0.8327, 0.6667, 0.5841], ["Si", 0.8317, 0.167, 0.584], ["C", 0.166, 0.6683, 0.5698], ["C", 0.3317, 0.0023, 0.5718], ["C", 0.1636, 0.1671, 0.5702], ["C", 0.33, 0.5004, 0.5702], ["C", 0.4978, 0.8364, 0.5732], ["C", 0.4982, 0.3366, 0.5715], ["C", 0.6651, 0.6682, 0.5719], ["C", 0.8327, 0.0013, 0.5702], ["C", 0.665, 0.169, 0.5711], ["C", 0.8333, 0.5035, 0.5697], ["C", 0.9998, 0.8346, 0.5711], ["C", 0.9989, 0.3346, 0.5709], ["Si", 0.1666, 0.6669, 0.5301], ["Si", 0.3336, 0.0004, 0.531], ["Si", 0.166, 0.1667, 0.5303], ["Si", 0.3327, 0.4999, 0.5304], ["Si", 0.4997, 0.8343, 0.5316], ["Si", 0.4997, 0.3341, 0.531], ["Si", 0.6662, 0.6666, 0.5312], ["Si", 0.8331, 0.0001, 0.5304], ["Si", 0.6659, 0.1665, 0.531], ["Si", 0.8331, 0.5005, 0.5302], ["Si", 0.9999, 0.8334, 0.5306], ["Si", 0.9997, 0.3334, 0.5306], ["C", 0.1667, 0.5, 0.5173], ["C", 0.3333, 0.8333, 0.5173], ["C", 0.1667, 1.0, 0.5173], ["C", 0.3333, 0.3333, 0.5173], ["C", 0.5, 0.6667, 0.5173], ["C", 0.5, 0.1667, 0.5173], ["C", 0.6667, 0.5, 0.5173], ["C", 0.8333, 0.8333, 0.5173], ["C", 0.6667, 1.0, 0.5173], ["C", 0.8333, 0.3333, 0.5173], ["C", 0.0, 0.6667, 0.5173], ["C", 0.0, 0.1667, 0.5173], ["Si", 0.1667, 0.5, 0.4769], ["Si", 0.3333, 0.8333, 0.4769], ["Si", 0.1667, 1.0, 0.4769], ["Si", 0.3333, 0.3333, 0.4769], ["Si", 0.5, 0.6667, 0.4769], ["Si", 0.5, 0.1667, 0.4769], ["Si", 0.6667, 0.5, 0.4769], ["Si", 0.8333, 0.8333, 0.4769], ["Si", 0.6667, 1.0, 0.4769], ["Si", 0.8333, 0.3333, 0.4769], ["Si", 0.0, 0.6667, 0.4769], ["Si", 0.0, 0.1667, 0.4769], ["C", 0.1667, 0.6667, 0.4634], ["C", 0.3333, 0.0, 0.4634], ["C", 0.1667, 0.1667, 0.4634], ["C", 0.3333, 0.5, 0.4634], ["C", 0.5, 0.8333, 0.4634], ["C", 0.5, 0.3333, 0.4634], ["C", 0.6667, 0.6667, 0.4634], ["C", 0.8333, 0.0, 0.4634], ["C", 0.6667, 0.1667, 0.4634], ["C", 0.8333, 0.5, 0.4634], ["C", 0.0, 0.8333, 0.4634], ["C", 0.0, 0.3333, 0.4634], ["Si", 0.1667, 0.6667, 0.4232], ["Si", 0.3333, 0.0, 0.4232], ["Si", 0.1667, 0.1667, 0.4232], ["Si", 0.3333, 0.5, 0.4232], ["Si", 0.5, 0.8333, 0.4232], ["Si", 0.5, 0.3333, 0.4232], ["Si", 0.6667, 0.6667, 0.4232], ["Si", 0.8333, 0.0, 0.4232], ["Si", 0.6667, 0.1667, 0.4232], ["Si", 0.8333, 0.5, 0.4232], ["Si", 0.0, 0.8333, 0.4232], ["Si", 0.0, 0.3333, 0.4232], ["C", 1.0, 0.5, 0.4099], ["C", 0.1667, 0.8333, 0.4099], ["C", 0.0, 0.0, 0.4099], ["C", 0.1667, 0.3333, 0.4099], ["C", 0.3333, 0.6667, 0.4099], ["C", 0.3333, 0.1667, 0.4099], ["C", 0.5, 0.5, 0.4099], ["C", 0.6667, 0.8333, 0.4099], ["C", 0.5, 1.0, 0.4099], ["C", 0.6667, 0.3333, 0.4099], ["C", 0.8333, 0.6667, 0.4099], ["C", 0.8333, 0.1667, 0.4099], ["Si", 1.0, 0.5, 0.3695], ["Si", 0.1667, 0.8333, 0.3695], ["Si", 0.0, 0.0, 0.3695], ["Si", 0.1667, 0.3333, 0.3695], ["Si", 0.3333, 0.6667, 0.3695], ["Si", 0.3333, 0.1667, 0.3695], ["Si", 0.5, 0.5, 0.3695], ["Si", 0.6667, 0.8333, 0.3695], ["Si", 0.5, 1.0, 0.3695], ["Si", 0.6667, 0.3333, 0.3695], ["Si", 0.8333, 0.6667, 0.3695], ["Si", 0.8333, 0.1667, 0.3695], ["C", 0.1667, 0.6667, 0.3561], ["C", 0.3333, 0.0, 0.3561], ["C", 0.1667, 0.1667, 0.3561], ["C", 0.3333, 0.5, 0.3561], ["C", 0.5, 0.8333, 0.3561], ["C", 0.5, 0.3333, 0.3561], ["C", 0.6667, 0.6667, 0.3561], ["C", 0.8333, 0.0, 0.3561], ["C", 0.6667, 0.1667, 0.3561], ["C", 0.8333, 0.5, 0.3561], ["C", 0.0, 0.8333, 0.3561], ["C", 0.0, 0.3333, 0.3561], ["H", 0.1667, 0.6667, 0.3333], ["H", 0.3333, 0.0, 0.3333], ["H", 0.1667, 0.1667, 0.3333], ["H", 0.3333, 0.5, 0.3333], ["H", 0.5, 0.8333, 0.3333], ["H", 0.5, 0.3333, 0.3333], ["H", 0.6667, 0.6667, 0.3333], ["H", 0.8333, 0.0, 0.3333], ["H", 0.6667, 0.1667, 0.3333], ["H", 0.8333, 0.5, 0.3333], ["H", 0.0, 0.8333, 0.3333], ["H", 0.0, 0.3333, 0.3333], ["Si", 0.0018, 0.4992, 0.0004], ["Si", 0.171, 0.8273, 0.9982], ["Si", 0.0038, 0.9989, 0.9999], ["Si", 0.1665, 0.33, 0.0004], ["Si", 0.3346, 0.6634, 0.0004], ["Si", 0.3319, 0.1622, 1.0], ["Si", 0.5011, 0.4971, 0.0013], ["Si", 0.6652, 0.8301, 0.0011], ["Si", 0.5037, 0.9988, 0.9994], ["Si", 0.6686, 0.3319, 0.0021], ["Si", 0.831, 0.6668, 0.0], ["Si", 0.8325, 0.1628, 0.9989], ["C", 0.169, 0.6645, 0.0136], ["C", 0.3337, 0.9962, 0.0124], ["C", 0.1674, 0.165, 0.0138], ["C", 0.3341, 0.4974, 0.0137], ["C", 0.5, 0.8312, 0.0136], ["C", 0.5, 0.3299, 0.014], ["C", 0.6664, 0.665, 0.014], ["C", 0.8345, 0.997, 0.0129], ["C", 0.6685, 0.1657, 0.0137], ["C", 0.8344, 0.5012, 0.0134], ["C", 0.0028, 0.83, 0.0119], ["C", 0.9997, 0.3303, 0.0127], ["Si", 0.1673, 0.6668, 0.0536], ["Si", 0.3331, 0.9989, 0.0531], ["Si", 0.1667, 0.1664, 0.0537], ["Si", 0.3333, 0.4996, 0.0539], ["Si", 0.4997, 0.833, 0.0537], ["Si", 0.4995, 0.3323, 0.054], ["Si", 0.6666, 0.6664, 0.0541], ["Si", 0.8336, 0.9997, 0.0534], ["Si", 0.6669, 0.1662, 0.0537], ["Si", 0.8337, 0.5006, 0.0538], ["Si", 0.0008, 0.8325, 0.0531], ["Si", 0.9997, 0.3324, 0.0533], ["C", 0.1667, 0.5, 0.067], ["C", 0.3333, 0.8333, 0.067], ["C", 0.1667, 1.0, 0.067], ["C", 0.3333, 0.3333, 0.067], ["C", 0.5, 0.6667, 0.067], ["C", 0.5, 0.1667, 0.067], ["C", 0.6667, 0.5, 0.067], ["C", 0.8333, 0.8333, 0.067], ["C", 0.6667, 1.0, 0.067], ["C", 0.8333, 0.3333, 0.067], ["C", 0.0, 0.6667, 0.067], ["C", 0.0, 0.1667, 0.067], ["Si", 0.1667, 0.5, 0.1074], ["Si", 0.3333, 0.8333, 0.1074], ["Si", 0.1667, 1.0, 0.1074], ["Si", 0.3333, 0.3333, 0.1074], ["Si", 0.5, 0.6667, 0.1074], ["Si", 0.5, 0.1667, 0.1074], ["Si", 0.6667, 0.5, 0.1074], ["Si", 0.8333, 0.8333, 0.1074], ["Si", 0.6667, 1.0, 0.1074], ["Si", 0.8333, 0.3333, 0.1074], ["Si", 0.0, 0.6667, 0.1074], ["Si", 0.0, 0.1667, 0.1074], ["C", 0.1667, 0.6667, 0.1208], ["C", 0.3333, 0.0, 0.1208], ["C", 0.1667, 0.1667, 0.1208], ["C", 0.3333, 0.5, 0.1208], ["C", 0.5, 0.8333, 0.1208], ["C", 0.5, 0.3333, 0.1208], ["C", 0.6667, 0.6667, 0.1208], ["C", 0.8333, 0.0, 0.1208], ["C", 0.6667, 0.1667, 0.1208], ["C", 0.8333, 0.5, 0.1208], ["C", 0.0, 0.8333, 0.1208], ["C", 0.0, 0.3333, 0.1208], ["Si", 0.1667, 0.6667, 0.1611], ["Si", 0.3333, 0.0, 0.1611], ["Si", 0.1667, 0.1667, 0.1611], ["Si", 0.3333, 0.5, 0.1611], ["Si", 0.5, 0.8333, 0.1611], ["Si", 0.5, 0.3333, 0.1611], ["Si", 0.6667, 0.6667, 0.1611], ["Si", 0.8333, 0.0, 0.1611], ["Si", 0.6667, 0.1667, 0.1611], ["Si", 0.8333, 0.5, 0.1611], ["Si", 0.0, 0.8333, 0.1611], ["Si", 0.0, 0.3333, 0.1611], ["C", 1.0, 0.5, 0.1743], ["C", 0.1667, 0.8333, 0.1743], ["C", 0.0, 0.0, 0.1743], ["C", 0.1667, 0.3333, 0.1743], ["C", 0.3333, 0.6667, 0.1743], ["C", 0.3333, 0.1667, 0.1743], ["C", 0.5, 0.5, 0.1743], ["C", 0.6667, 0.8333, 0.1743], ["C", 0.5, 1.0, 0.1743], ["C", 0.6667, 0.3333, 0.1743], ["C", 0.8333, 0.6667, 0.1743], ["C", 0.8333, 0.1667, 0.1743], ["Si", 1.0, 0.5, 0.2147], ["Si", 0.1667, 0.8333, 0.2147], ["Si", 0.0, 0.0, 0.2147], ["Si", 0.1667, 0.3333, 0.2147], ["Si", 0.3333, 0.6667, 0.2147], ["Si", 0.3333, 0.1667, 0.2147], ["Si", 0.5, 0.5, 0.2147], ["Si", 0.6667, 0.8333, 0.2147], ["Si", 0.5, 1.0, 0.2147], ["Si", 0.6667, 0.3333, 0.2147], ["Si", 0.8333, 0.6667, 0.2147], ["Si", 0.8333, 0.1667, 0.2147], ["C", 0.1667, 0.6667, 0.2282], ["C", 0.3333, 0.0, 0.2282], ["C", 0.1667, 0.1667, 0.2282], ["C", 0.3333, 0.5, 0.2282], ["C", 0.5, 0.8333, 0.2282], ["C", 0.5, 0.3333, 0.2282], ["C", 0.6667, 0.6667, 0.2282], ["C", 0.8333, 0.0, 0.2282], ["C", 0.6667, 0.1667, 0.2282], ["C", 0.8333, 0.5, 0.2282], ["C", 0.0, 0.8333, 0.2282], ["C", 0.0, 0.3333, 0.2282], ["H", 0.1667, 0.6667, 0.251], ["H", 0.3333, 0.0, 0.251], ["H", 0.1667, 0.1667, 0.251], ["H", 0.3333, 0.5, 0.251], ["H", 0.5, 0.8333, 0.251], ["H", 0.5, 0.3333, 0.251], ["H", 0.6667, 0.6667, 0.251], ["H", 0.8333, 0.0, 0.251], ["H", 0.6667, 0.1667, 0.251], ["H", 0.8333, 0.5, 0.251], ["H", 0.0, 0.8333, 0.251], ["H", 0.0, 0.3333, 0.251], ["N", 0.5048, 0.043, 0.6242], ["Ge", 0.6978, 0.2015, 0.6392], ["O", 0.824, 0.0254, 0.8724], ["O", 0.7953, 0.908, 0.9207], ["O", 0.9936, 0.6507, 0.6599], ["O", 0.5283, 0.8899, 0.7095], ["O", 0.3065, 0.1532, 0.8257], ["O", 0.0045, 0.5153, 0.6175], ["O", 0.168, 0.5243, 0.6627], ["O", 0.1832, 0.792, 0.8787], ["O", 0.3034, 0.8164, 0.6644], ["N", 0.6511, 0.6548, 0.9066], ["O", 0.3448, 0.0937, 0.8841], ["Ge", 0.1602, 0.1129, 0.9398], ["O", 0.6887, 0.3064, 0.8605], ["Ge", 0.1688, 0.1514, 0.8043], ["O", 0.0578, 0.8682, 0.7251], ["O", 0.8485, 0.0425, 0.7155], ["Ge", 0.6212, 0.5284, 0.7299], ["O", 0.3005, 0.344, 0.6644], ["O", 0.1795, 0.3339, 0.9648], ["Ge", 0.3341, 0.4887, 0.9496], ["O", 0.0585, 0.78, 0.8224], ["O", 0.1961, 0.0143, 0.6593], ["Ge", 0.1478, 0.6513, 0.6397], ["Ge", 0.4011, 0.9614, 0.8859], ["Ge", 0.3993, 0.7475, 0.6885], ["O", 0.444, 0.9116, 0.8545], ["O", 0.8482, 0.6682, 0.6191], ["N", 0.5647, 0.3573, 0.9146], ["O", 0.5123, 0.3524, 0.7183], ["Ge", 0.7249, 0.7378, 0.9407], ["Ge", 0.015, 0.6224, 0.8024], ["O", 0.7985, 0.3455, 0.6654], ["Ge", 0.6936, 0.0476, 0.7038], ["O", 0.1405, 0.562, 0.8023], ["O", 0.8541, 0.4687, 0.8146], ["Ge", 0.7561, 0.8329, 0.8834], ["O", 0.1738, 0.0747, 0.7722], ["Ge", 0.8186, 0.0029, 0.6406], ["N", 0.3349, 0.1691, 0.9629], ["Ge", 0.9301, 0.8395, 0.8279], ["O", 0.8198, 0.1496, 0.9645], ["Ge", 0.2533, 0.7287, 0.9405], ["O", 0.1528, 0.5819, 0.9156], ["O", 0.3609, 0.0609, 0.7305], ["Sc", 0.9929, 0.8341, 0.6471], ["Ge", 0.6589, 0.2723, 0.8975], ["N", 0.5557, 0.1935, 0.7861], ["Ge", 0.8047, 0.4967, 0.6451], ["N", 0.9903, 0.0326, 0.8208], ["Ge", 0.1762, 0.6152, 0.8784], ["O", 0.5185, 0.9946, 0.9653], ["O", 0.0197, 0.0034, 0.9654], ["Ge", 0.3096, 0.2049, 0.8613], ["O", 0.711, 0.0501, 0.6661], ["O", 0.2982, 0.6386, 0.6187], ["O", 0.145, 0.1981, 0.8699], ["O", 0.2674, 0.6396, 0.7133], ["Ge", 0.506, 0.4765, 0.8973], ["O", 0.0012, 0.5095, 0.9662], ["O", 0.6361, 0.6744, 0.7106], ["O", 0.9943, 0.9995, 0.619], ["Ge", 0.9239, 0.7348, 0.7465], ["Ge", 0.3369, 0.5027, 0.6435], ["O", 0.0357, 0.3305, 0.7112], ["Ge", 0.1931, 0.1878, 0.6434], ["O", 0.6974, 0.5473, 0.667], ["O", 0.6567, 0.8201, 0.9655], ["N", 0.8248, 0.1555, 0.6203], ["O", 0.9404, 0.6817, 0.9167], ["O", 0.2062, 0.3344, 0.806], ["Ge", 0.0193, 0.1669, 0.701], ["N", 0.9076, 0.815, 0.8667], ["O", 0.9816, 0.5498, 0.8675], ["Ge", 0.5125, 0.1914, 0.7111], ["O", 0.4459, 0.3903, 0.8641], ["Ge", 0.8577, 0.3634, 0.7347], ["O", 0.3151, 0.1709, 0.6187], ["O", 0.5761, 0.5441, 0.7652], ["N", 0.9747, 0.3027, 0.8418], ["O", 0.8043, 0.565, 0.7303], ["Ge", 0.6493, 0.6796, 0.6726], ["Ge", 0.5007, 0.3235, 0.9509], ["Sc", 0.861, 0.5007, 0.9395], ["O", 0.5812, 0.0854, 0.9033], ["O", 0.1757, 0.3279, 0.619], ["N", 0.2729, 0.5721, 0.8532], ["O", 0.6654, 0.3443, 0.9666], ["Ge", 0.9743, 0.133, 0.8523], ["O", 0.685, 0.8524, 0.6195], ["Ge", 0.3612, 0.004, 0.6503], ["O", 0.1665, 0.1624, 0.7154], ["Sc", 0.6713, 0.0149, 0.9391], ["O", 0.8152, 0.85, 0.6641], ["N", 0.4714, 0.6597, 0.6656], ["Sc", 0.4741, 0.7645, 0.8354], ["Ge", 0.1921, 0.0432, 0.7362], ["O", 0.561, 0.7695, 0.7968], ["O", 0.7725, 0.6977, 0.813], ["O", 0.8274, 0.8125, 0.7614], ["Ge", 0.0867, 0.5196, 0.6996], ["O", 0.167, 0.8188, 0.6193], ["N", 0.331, 0.6471, 0.9631], ["Ge", 0.9908, 0.724, 0.8822], ["O", 0.6116, 0.7603, 0.8597], ["O", 0.3847, 0.8484, 0.9161], ["Ge", 0.6722, 0.7099, 0.784], ["O", 0.8256, 0.3429, 0.9136], ["O", 0.4757, 0.512, 0.6194], ["Ge", 0.8619, 0.3848, 0.8461], ["O", 0.8109, 0.6643, 0.9641], ["N", 0.4968, 0.4893, 0.9638], ["O", 0.4848, 0.1328, 0.6754], ["N", 0.6836, 0.1984, 0.7203], ["N", 0.59, 0.1381, 0.8011], ["O", 0.0151, 0.1283, 0.6636], ["N", 0.6893, 0.3513, 0.6198], ["Ge", 0.1532, 0.4397, 0.8264], ["O", 0.1844, 0.816, 0.9627], ["O", 0.0188, 0.6758, 0.7676], ["O", 0.3414, 0.4481, 0.9138]]}, "definitions": "The barrier for holes is the channel's valence edge less the insulator's, and that for electrons is the insulator's conduction edge less the channel's. By our own rule, the glass's valence edge passes over one filled level for every 20 anions, which in oxides usually puts it 0.2 to 0.7 eV under the highest, and with nitrogen can put it further. Its conduction edge passes over up to as many empty levels that are spread over fewer than ten atoms.", "run_times": ["r²SCAN and HSE06 on the channel's crystal (8 atoms): 8 s on 16 vCPUs (Intel Xeon).", "melt, quench and vibrations of the glass with PET-MAD, 6 runs (111 atoms): 2,089 to 2,262 s each on 4 vCPUs (AMD EPYC).", "r²SCAN relaxation of the glass in the DFT code, 6 runs (111 atoms): 370 to 761 s each on 16 vCPUs (AMD EPYC, Intel Xeon).", "levels of the glass in the DFT code, once with HSE06 and twice with dielectric-dependent PBE0, 6 runs (111 atoms): 310 to 1,553 s each on 16 vCPUs (AMD EPYC, Intel Xeon).", "melt and quench of the insulator on the channel with PET-MAD, 10 runs (290 atoms): 1,181 to 2,045 s each on 16 vCPUs (AMD EPYC).", "r²SCAN relaxation of the stack in the DFT code, 10 runs (386 atoms): 203 to 824 s each on 16 vCPUs (AMD EPYC, Intel Xeon)."]}